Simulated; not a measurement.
{"formula": "Li2EuGeO2S2", "space_group": "C2", "property": "band gap", "method": {"name": "HSE06, without phonons or spin–orbit coupling", "program": "our DFT code", "known_error": "In our tests on three rock-salt chalcogenides of divalent europium, HSE06's gap was 1 to 1.5 eV narrower than the measured one, and we have no test on its other compounds."}, "notes": ["The least direct gap is taken within one spin.", "With divalent europium this gap depends on the code: VASP's is usually about 0.3 eV narrower than our DFT code's.", "HSE06 with spin–orbit coupling isn't set up here for magnets.", "Coordinates of k are in the reciprocal axes of the conventional cell.", "The remaining notes are on the crystal's structure and ground state.", "r²SCAN can make the volume of a compound of divalent Eu 5% too small.", "r²SCAN puts europium's filled 4f states too high, so the real gap may be much wider than r²SCAN's.", "r²SCAN can choose the wrong magnetic order, or give one to a crystal that really has none."], "caution": "The crystal's structure or ground state is in some doubt; see the notes after the results.", "values": {"band_gap_eV": 2.72, "gap_type": "indirect", "valence_top_at": "zone-boundary point k = (1, 0, −0.5)", "conduction_bottom_at": "Γ", "least_direct_gap_eV": 2.77, "least_direct_gap_at": "Γ", "band_gap_with_spin_orbit_eV": null}, "structure": {"cell": {"a": 9.419, "b": 5.593, "c": 5.833, "beta": 120.25}, "sites": [["Li", "4c", 0.2432, 0, 0.6618], ["Eu", "2a", 0, 0.9265, 0], ["Ge", "2b", 0, 0.5515, 0.5], ["O", "4c", 0.1323, 0.7283, 0.4365], ["S", "4c", 0.1426, 0.3195, 0.8501]], "relaxed_in": "r²SCAN", "starting_structure": "a calculated one from the Open Quantum Materials Database"}, "ground_state": {"method": "r²SCAN", "program": "our DFT code", "energy_above_hull_meV_per_atom": 78, "band_gap_eV": 0.84, "magnetic_order": "ferromagnetic", "kind_of_order_is_decided_in_this_method": false}, "notes_on_the_results": {"notes": ["Both edges belong to the majority spin.", "The remaining notes are on the crystal's structure and ground state.", "The magnetic order is undecided, since the lowest states are too close to rank with confidence.", "The gap depends on the order: in r²SCAN and on the same k-points, another state, with opposed spins and no net moment, has a gap that is 0.10 eV wider."]}, "run_times": {"this_property": ["Our DFT code, HSE06 single point with band energies (8 atoms, 60 k-points, bands at 7 k-points, spin-polarised): 39 s on 16 vCPUs (Intel Xeon)."]}}